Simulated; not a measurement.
{"formula": "Ba3(UO2)2(As2O7)(AsO4)2", "space_group": "C2/c", "property": "orbital make-up of the electronic states", "method": {"name": "r²SCAN, with Löwdin's projections of the states", "program": "our DFT code", "known_error": "In our tests on 61 crystals, our DFT code and VASP agreed within 0.05 eV on a centre and 1 point on a share nine times in ten, but another choice of orbitals often changes a share by 10 to 60% of itself, and typically moves a centre by 0.1 eV, or by 0.3 for an early metal's d and 0.7 for a metal's p."}, "notes": ["Our DFT code projects the states on free atoms' orbitals, made orthogonal by Löwdin's method, and our own script averages over energy, so counts and shares are approximate.", "A shell's centre is the mean energy of the middle 80% of its filled states, over all its element's atoms, and its marks are the means around their 10% and 90% points. Its count includes its share of the bonds, so a formally empty shell has one too.", "What a shell has below the lowest energy that is counted, as in the 2s bands of N, O and F, is left out, so its count can be short.", "Energies are from the valence-band top, and states are counted down to −12 eV, or −17 for Ba 5p and As 4s. A shell may have gaps between its marks, so its centre is a mean and needn't be a level. Weight in a distant band can pull a mark far out, and the centre too.", "In reality the 5f states of U are much changed by spin–orbit coupling and by correlation, which are left out, so their figures are only a rough guide.", "The shares of the highest filled and the lowest empty state are means over any states that are degenerate with them. Those within 0.3 eV can differ, since a flatter band nearby can outweigh that state.", "The rest of the states lies in shells that aren't named, such as most elements' outer s, or in no orbital, as between the atoms. Most metals' empty p shells aren't projected on, so their neighbours' counts and shares take in part of that weight.", "The empty d shell of Ba is projected on for the shares, and not for the counts.", "The d shells of Ba and U are wide enough to take in part of the neighbours' states, so their weight in the filled states can be too high.", "These states are calculated without spin–orbit coupling, which would split Ba 5p.", "The remaining notes are on the crystal's structure and ground state.", "Where empty 5f levels set the gap, that in r²SCAN can be far narrower than a hybrid functional's, and we haven't tested it against measurement.", "With spin–orbit coupling a gap in r²SCAN is usually too narrow, so it needn't be nearer the real one than the gap without."], "caution": "The crystal's structure or ground state is in some doubt; see the notes after the results.", "values": {"filled_shells": {"Ba 5p": {"electrons_per_atom": 6.0, "centre_eV": -10.09, "lower_mark_eV": -10.4, "upper_mark_eV": -9.3}, "U 6d": {"electrons_per_atom": 1.7, "centre_eV": -3.12, "lower_mark_eV": -5.3, "upper_mark_eV": -1.6}, "U 5f": {"electrons_per_atom": 2.6, "centre_eV": -1.5, "lower_mark_eV": -3.4, "upper_mark_eV": -0.3}, "As 4s": {"electrons_per_atom": 0.5, "centre_eV": -7.82, "lower_mark_eV": -9.9, "upper_mark_eV": -6.2}, "As 4p": {"electrons_per_atom": 1.2, "centre_eV": -4.24, "lower_mark_eV": -5.7, "upper_mark_eV": -2.2}, "O 2p": {"electrons_per_atom": 4.8, "centre_eV": -2.0, "lower_mark_eV": -5.1, "upper_mark_eV": -0.4}}, "shares_within_0.3_eV_of_the_valence_band_top_percent": {"O 2p": 84, "U 5f": 11, "Ba 5d": 1, "the rest": 4}, "shares_within_0.3_eV_of_the_conduction_band_bottom_percent": {"U 5f": 95, "O 2p": 3, "the rest": 1}, "shares_of_the_highest_filled_state_percent": {"O 2p": 95, "U 5f": 2, "Ba 5d": 1, "the rest": 2}, "shares_of_the_lowest_empty_state_percent": {"U 5f": 98, "O 2p": 1}}, "structure": {"cell": {"a": 19.189, "b": 9.636, "c": 9.636, "beta": 95.25}, "sites": [["Ba", "4e", 0, 0.1186, 0.25], ["Ba", "8f", 0.1321, 0.4586, 0.6053], ["U", "8f", 0.182, 0.0331, 0.0754], ["As", "8f", 0.0408, 0.2498, 0.9059], ["As", "8f", 0.1894, 0.2503, 0.3244], ["O", "4e", 0, 0.8222, 0.25], ["O", "8f", 0.0183, 0.3069, 0.4915], ["O", "8f", 0.0731, 0.0966, 0.9712], ["O", "8f", 0.0954, 0.3728, 0.8635], ["O", "8f", 0.1257, 0.2572, 0.1912], ["O", "8f", 0.1331, 0.0395, 0.7074], ["O", "8f", 0.1595, 0.1788, 0.4679], ["O", "8f", 0.212, 0.4141, 0.3696], ["O", "8f", 0.2321, 0.105, 0.9454], ["O", "8f", 0.2484, 0.3478, 0.7382]], "relaxed_in": "r²SCAN", "starting_structure": "a measured one from the Crystallography Open Database"}, "ground_state": {"method": "r²SCAN", "program": "our DFT code", "energy_above_hull_meV_per_atom": 0, "magnetic_order": "none"}, "notes_on_the_results": {"notes": ["The highest energy at which Ba 5p holds most of the states is −9.85 eV, and the next band begins 0.80 eV above that.", "The remaining notes are on the crystal's structure and ground state.", "The ground state's band edges weren't searched for again with spin–orbit coupling, so its gap with that may be too wide."]}, "run_times": {"this_property": ["Our DFT code, r²SCAN single point with density of states, 2 runs (56 atoms, 3×3×3 k-mesh, 294-point k-mesh for the density of states): 4.2 to 5.8 min each on 16 vCPUs (AMD EPYC).", "Of these, the runs added for the analysis of the shells (methods run: r²SCAN) used 92 vCPU-minutes.", "Of these, the runs added for the analysis of the band edges (methods run: r²SCAN) used 68 vCPU-minutes.", "A calculation may also rest on runs that weren't added for it."]}}